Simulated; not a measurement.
{"formula": "Ag2CuNpO6", "space_group": "C2/m", "property": "plasma frequency and Fermi velocity", "method": {"name": "r²SCAN+U (U = 3 eV on Cu)", "program": "The DFT code and BoltzTraP2 26.3.1", "known_error": "In our tests on 28 metals, its plasma frequencies missed the measured ones by 13% in the median and were mostly too high, most of all in the magnets Fe and FeSn, at 1.7 and 2.6 times the measured."}, "notes": ["BoltzTraP2 interpolated the bands from 440 irreducible k-points. The sums over the Fermi surface are at 300 K, without spin–orbit coupling. The plasma frequency is Drude's, unscreened. All electrons are taken to have one mean free path λ, which isn't calculated. Correlations that make electrons heavier are left out.", "In reality an actinide's 5f bands are much changed by spin–orbit coupling and by correlation, which are left out, so these figures are only a rough guide wherever those bands reach the Fermi level.", "These figures depend on the U, and this method can leave a real Mott insulator metallic.", "These are the figures of the magnetic order that is given, and can change much with that order.", "The remaining notes are on the crystal's structure and ground state.", "r²SCAN+U can choose the wrong magnetic order, or give one to a crystal that really has none."], "caution": "Some of these results are doubtful; see the notes after them.", "structure": {"cell": {"a": 10.691, "b": 5.526, "c": 4.916, "beta": 114.63}, "sites": [["Ag", "4i", 0.2314, 0, 0.685], ["Cu", "2a", 0, 0, 0], ["Np", "2d", 0, 0.5, 0.5], ["O", "4i", 0.3273, 0, 0.1827], ["O", "8j", 0.0756, 0.2319, 0.2971]], "relaxed_in": "r²SCAN+U (U = 3 eV on Cu)", "starting_structure": "a calculated one from the Alexandria database"}, "values": {"plasma_frequency_eV": 1.2, "rms_fermi_velocity_1e5_m_per_s": 1.63, "resistivity_times_mean_free_path_1e-16_ohm_m2": 60.7, "lowest_plasma_frequency_eV": 1.01, "highest_plasma_frequency_eV": 1.32, "resistivity_times_mean_free_path_along_best_axis_1e-16_ohm_m2": 47.9, "resistivity_times_mean_free_path_along_worst_axis_1e-16_ohm_m2": 72.8, "spin_polarisation_of_current_percent": 85}, "ground_state": {"method": "r²SCAN+U", "program": "dft", "energy_above_hull_meV_per_atom": 78, "magnetic_order": "ferrimagnetic", "kind_of_order_is_decided_in_this_method": false}, "notes_on_the_results": {"notes": ["The plasma frequency is 1.32 eV along c, 1.27 along b and 1.01 normal to the bc plane, with a root mean square of 1.20.", "The resistivity times λ is 47.9 × 10⁻¹⁶ Ω m² at 4° from c, 67.8 along b and 72.8 at 4° from the normal to the bc plane, with a harmonic mean of 60.7.", "The mean plasma frequency is 1.16 eV for the spin of the positive moments and 0.33 eV for the spin of the negative moments, which add in squares. In these sums the two spins have 0.23 and 0.05 states per eV and atom, with root-mean-square velocities of 1.73 and 1.05 × 10⁵ m/s. With one relaxation time, the current's spin polarisation is 85%, in favour of the spin of the positive moments.", "In this method it has few carriers, whose number rests on a slight overlap of the bands, so these figures are only rough.", "The remaining notes are on the crystal's structure and ground state.", "The magnetic order is undecided, since the lowest states are too close to rank with confidence.", "The crystal comes out as a metal with its U, which suits insulators: a U favours moments, and an order of charges or orbitals that would open a gap can be missed."]}, "run_times": {"this_property": ["r²SCAN+U single point with band energies, 3 runs (10 atoms, 720 k-points, spin-polarised): from 73 s (bands at 172 k-points) to 1.8 min (bands at 320 k-points) on 16 vCPUs (Intel Xeon), summing to 4.3 min.", "BoltzTraP2, band interpolation and Boltzmann transport, 2 runs (10 atoms, 7 bands): 4 s (172 irreducible k-points) and 4 s (440 irreducible k-points) on 4 vCPUs (AMD EPYC).", "Together these used 70 vCPU-minutes."]}}